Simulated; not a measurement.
{"formula": "CeOI", "space_group": "P4/nmm", "property": "Bader charges", "method": {"name": "r²SCAN+rVV10, with Bader's analysis of the density", "program": "our DFT code", "known_error": "In our tests on over 100 crystals, our DFT code's and VASP's mean charges of an element differed by 0.01 e in the median, and by about 0.3 e at most, in perchlorates, where our DFT code's match a calculation with all the electrons."}, "notes": ["A Bader charge is not an oxidation state: in a salt it's usually smaller, and in an alloy it also counts how the atoms share the space.", "Our own script averages the atoms' charges, and gives any maximum of the density on a bond between two like atoms of a non-metal or metalloid to those atoms.", "The values leave out spin–orbit coupling.", "The remaining notes are on the crystal's structure and ground state.", "r²SCAN leaves the 4f electron of trivalent Ce at the Fermi level, which can make an insulator a metal. A partly filled 4f shell has several states in r²SCAN, and a calculation can end in one that is up to 0.1 eV per atom above the lowest.", "Beside the open 4f shell of trivalent Ce, Eu or Yb, the gap in r²SCAN+rVV10 usually opens at the 4f levels, and was 4 to 8 times too narrow in our tests on five oxides.", "r²SCAN+rVV10 can choose the wrong magnetic order, or give one to a crystal that really has none."], "caution": "The crystal's structure or ground state is in some doubt; see the notes after the results.", "values": {"mean_charges_e": {"Ce": 2.03, "O": -1.33, "I": -0.69}, "mean_basin_volumes_Å3": {"Ce": 19.3, "O": 13.0, "I": 44.6}}, "structure": {"origin_choice": 2, "cell": {"a": 4.108, "c": 9.112}, "sites": [["Ce", "2c", 0.25, 0.25, 0.1283], ["O", "2a", 0.75, 0.25, 0], ["I", "2c", 0.25, 0.25, 0.6682]], "relaxed_in": "r²SCAN+rVV10", "starting_structure": "a calculated one from the Open Quantum Materials Database"}, "ground_state": {"method": "r²SCAN+rVV10", "program": "our DFT code", "energy_above_hull_meV_per_atom": 0, "magnetic_order": "ferromagnetic", "kind_of_order_is_decided_in_this_method": false}, "notes_on_the_results": {"notes": ["The remaining notes are on the crystal's structure and ground state.", "The magnetic order is undecided, since no other order was obtained on this structure.", "A distortion to a lower symmetry strains the crystal by up to 0.2% and shifts atoms by up to 0.02 Å, which is averaged out in the structure that is given."]}, "run_times": {"this_property": ["Our DFT code, r²SCAN+rVV10 single point with Bader charges (12 atoms, 126 k-points, spin-polarised): 7.6 min on 16 vCPUs (Intel Xeon)."]}}